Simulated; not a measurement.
{"material": "amorphous Ta₀.₆Ga₀.₄O₂.₁ on GaN", "family": "amorphous insulators on GaN and silicon carbide", "design": {"channel": "GaN", "host": "Ta", "guest": "Ga", "share": 0.4, "nitrogen": 0}, "what": "one periodic stack of amorphous Ta₀.₆Ga₀.₄O₂.₁ and GaN(0001), with two interfaces", "formula": "Ga134Ta22H18N120O85", "method": "Quenched from the melt with the learned potential PET-MAD, and partly relaxed in r²SCAN with the channel's inner planes held. The barriers use this stack's line-up, HSE06 edges for the channel, and dielectric-dependent PBE0 edges for the vibrating glass. The channel is two mirrored halves, whose backs are capped with hydrogen and face each other across a gap.", "check_against_measurements": {"summary": "Barriers for holes were compared with 18 photoemission values from three groups, mostly of simple oxides on GaN. A change of insulator within one group's values was 0.63 eV off, against 1.03 eV for predicting no change, but among the metal oxides alone it was hardly better than predicting no change. Barriers for electrons failed the same check (1.6 eV off, no better than no change), and oxynitrides, the interface's own dipole and the other properties are unchecked.", "properties": {"barrier for holes": {"bar": "missed, with an error in a change of 0.63 eV, where 0.5 was allowed and predicting no change gives 1.03", "least_change_taken_as_resolved": "0.65 eV"}}, "failed": {"barrier for electrons": "an error in a change of 1.63 eV, against a bar of 0.50 and 1.60 for predicting no change"}}, "known_limit": "Against 12 measured cases on GaN and SiC, ten of this method's conduction edges were within about 0.8 eV, as often high as low. MgO's was about 3 eV too low, and that of an oxide of Al and Ti 1.5 eV too high. So a change in the barrier for electrons between insulators was no better than predicting none.", "caveats": ["By our own rule, a cell is partly crystallised if its cations' strongest Bragg peak is over half a perfect crystal's. Glassy ones have 0.15 to 0.4 of it, and some lie between.", "The hybrid's gaps of these glasses can miss those of real films by about 2 eV either way. Silica's is 9.9 eV against a measured 8.9 (Afanas'ev and Stesmans, 2000), and MgO's barriers on GaN are 2.3 eV for holes and 0.1 for electrons, against a measured 1.2 and 2.8 (Supardan and colleagues, 2019)."], "against_photoemission": "This very pair wasn't compared. In the check's Ta₂O₅ on GaN, the insulator's conduction edge over the channel's valence edge is 0.78 eV above one group's measured value, and the barrier for holes is 0.44 eV above one group's measured value. This design may miss by another amount.", "quench_ps": 14.1, "partly_crystallised": false, "strongest_bragg_peak_of_the_cations": 0.273, "barriers_ev": {"electrons": 1.512, "holes": 1.391}, "r2scan_gap_at_one_k_point_ev": 2.369, "largest_force_left_ev_angstrom": 0.114, "structure_from_learned_potential": {"lattice_angstrom": [[9.567, 5.524, 0.0], [-9.567, 5.524, 0.0], [0.0, 0.0, 46.697]], "sites_fractional": [["Ga", 0.9925, 0.4959, 0.6017], ["Ga", 0.1665, 0.8303, 0.5981], ["Ga", 0.0012, 0.003, 0.5986], ["Ga", 0.1681, 0.331, 0.6009], ["Ga", 0.3298, 0.6633, 0.5992], ["Ga", 0.332, 0.1629, 0.5985], ["Ga", 0.5045, 0.5006, 0.6044], ["Ga", 0.665, 0.8352, 0.6003], ["Ga", 0.4976, 0.9983, 0.6013], ["Ga", 0.6598, 0.3283, 0.6013], ["Ga", 0.8306, 0.6659, 0.6019], ["Ga", 0.8306, 0.1639, 0.6004], ["N", 0.159, 0.659, 0.5863], ["N", 0.3327, 0.9969, 0.5857], ["N", 0.1673, 0.1666, 0.5856], ["N", 0.3363, 0.498, 0.5885], ["N", 0.4977, 0.8325, 0.5868], ["N", 0.4976, 0.3335, 0.5873], ["N", 0.6665, 0.6686, 0.5881], ["N", 0.8332, 0.0001, 0.5868], ["N", 0.664, 0.1635, 0.5869], ["N", 0.8266, 0.4985, 0.5877], ["N", 0.997, 0.8312, 0.5873], ["N", 0.0004, 0.332, 0.588], ["Ga", 0.1652, 0.6649, 0.5449], ["Ga", 0.3339, 0.9998, 0.5445], ["Ga", 0.167, 0.167, 0.5445], ["Ga", 0.3346, 0.4994, 0.546], ["Ga", 0.4999, 0.8339, 0.5452], ["Ga", 0.5004, 0.3343, 0.5456], ["Ga", 0.6664, 0.6665, 0.5459], ["Ga", 0.8331, 0.0001, 0.545], ["Ga", 0.666, 0.1662, 0.5453], ["Ga", 0.8324, 0.4999, 0.5457], ["Ga", 0.999, 0.8324, 0.5452], ["Ga", 0.0004, 0.3334, 0.5457], ["N", 0.0, 0.5, 0.5315], ["N", 0.1667, 0.8333, 0.5315], ["N", 0.0, 0.0, 0.5315], ["N", 0.1667, 0.3333, 0.5315], ["N", 0.3333, 0.6667, 0.5315], ["N", 0.3333, 0.1667, 0.5315], ["N", 0.5, 0.5, 0.5315], ["N", 0.6667, 0.8333, 0.5315], ["N", 0.5, 0.0, 0.5315], ["N", 0.6667, 0.3333, 0.5315], ["N", 0.8333, 0.6667, 0.5315], ["N", 0.8333, 0.1667, 0.5315], ["Ga", 0.0, 0.5, 0.4896], ["Ga", 0.1667, 0.8333, 0.4896], ["Ga", 0.0, 0.0, 0.4896], ["Ga", 0.1667, 0.3333, 0.4896], ["Ga", 0.3333, 0.6667, 0.4896], ["Ga", 0.3333, 0.1667, 0.4896], ["Ga", 0.5, 0.5, 0.4896], ["Ga", 0.6667, 0.8333, 0.4896], ["Ga", 0.5, 0.0, 0.4896], ["Ga", 0.6667, 0.3333, 0.4896], ["Ga", 0.8333, 0.6667, 0.4896], ["Ga", 0.8333, 0.1667, 0.4896], ["N", 0.1667, 0.6667, 0.4759], ["N", 0.3333, 1.0, 0.4759], ["N", 0.1667, 0.1667, 0.4759], ["N", 0.3333, 0.5, 0.4759], ["N", 0.5, 0.8333, 0.4759], ["N", 0.5, 0.3333, 0.4759], ["N", 0.6667, 0.6667, 0.4759], ["N", 0.8333, 1.0, 0.4759], ["N", 0.6667, 0.1667, 0.4759], ["N", 0.8333, 0.5, 0.4759], ["N", 0.0, 0.8333, 0.4759], ["N", 1.0, 0.3333, 0.4759], ["Ga", 0.1667, 0.6667, 0.434], ["Ga", 0.3333, 1.0, 0.434], ["Ga", 0.1667, 0.1667, 0.434], ["Ga", 0.3333, 0.5, 0.434], ["Ga", 0.5, 0.8333, 0.434], ["Ga", 0.5, 0.3333, 0.434], ["Ga", 0.6667, 0.6667, 0.434], ["Ga", 0.8333, 1.0, 0.434], ["Ga", 0.6667, 0.1667, 0.434], ["Ga", 0.8333, 0.5, 0.434], ["Ga", 0.0, 0.8333, 0.434], ["Ga", 1.0, 0.3333, 0.434], ["N", 0.0, 0.5, 0.4203], ["N", 0.1667, 0.8333, 0.4203], ["N", 0.0, 0.0, 0.4203], ["N", 0.1667, 0.3333, 0.4203], ["N", 0.3333, 0.6667, 0.4203], ["N", 0.3333, 0.1667, 0.4203], ["N", 0.5, 0.5, 0.4203], ["N", 0.6667, 0.8333, 0.4203], ["N", 0.5, 0.0, 0.4203], ["N", 0.6667, 0.3333, 0.4203], ["N", 0.8333, 0.6667, 0.4203], ["N", 0.8333, 0.1667, 0.4203], ["Ga", 0.0, 0.5, 0.3784], ["Ga", 0.1667, 0.8333, 0.3784], ["Ga", 0.0, 0.0, 0.3784], ["Ga", 0.1667, 0.3333, 0.3784], ["Ga", 0.3333, 0.6667, 0.3784], ["Ga", 0.3333, 0.1667, 0.3784], ["Ga", 0.5, 0.5, 0.3784], ["Ga", 0.6667, 0.8333, 0.3784], ["Ga", 0.5, 0.0, 0.3784], ["Ga", 0.6667, 0.3333, 0.3784], ["Ga", 0.8333, 0.6667, 0.3784], ["Ga", 0.8333, 0.1667, 0.3784], ["N", 0.1667, 0.6667, 0.3647], ["N", 0.3333, 1.0, 0.3647], ["N", 0.1667, 0.1667, 0.3647], ["N", 0.3333, 0.5, 0.3647], ["N", 0.5, 0.8333, 0.3647], ["N", 0.5, 0.3333, 0.3647], ["N", 0.6667, 0.6667, 0.3647], ["N", 0.8333, 1.0, 0.3647], ["N", 0.6667, 0.1667, 0.3647], ["N", 0.8333, 0.5, 0.3647], ["N", 0.0, 0.8333, 0.3647], ["N", 1.0, 0.3333, 0.3647], ["H", 0.3333, 1.0, 0.3428], ["H", 0.1667, 0.1667, 0.3428], ["H", 0.3333, 0.5, 0.3428], ["H", 0.5, 0.8333, 0.3428], ["H", 0.6667, 0.6667, 0.3428], ["H", 0.6667, 0.1667, 0.3428], ["H", 0.8333, 0.5, 0.3428], ["H", 0.0, 0.8333, 0.3428], ["H", 1.0, 0.3333, 0.3428], ["Ga", 0.9911, 0.5014, 0.9963], ["Ga", 0.1682, 0.836, 0.9994], ["Ga", 0.0047, 0.0019, 0.0013], ["Ga", 0.1688, 0.3407, 0.0007], ["Ga", 0.3345, 0.6714, 0.0013], ["Ga", 0.3339, 0.1695, 0.0006], ["Ga", 0.5018, 0.5039, 0.0028], ["Ga", 0.6655, 0.8353, 0.0012], ["Ga", 0.5008, 0.0026, 0.0011], ["Ga", 0.6682, 0.3345, 0.0029], ["Ga", 0.8309, 0.6675, 0.999], ["Ga", 0.8368, 0.1647, 0.0001], ["N", 0.1621, 0.6652, 0.012], ["N", 0.3341, 0.0018, 0.0143], ["N", 0.1684, 0.1727, 0.0139], ["N", 0.3343, 0.5049, 0.0153], ["N", 0.5003, 0.8373, 0.0148], ["N", 0.4998, 0.3351, 0.0146], ["N", 0.6691, 0.6711, 0.0146], ["N", 0.8359, 0.9986, 0.0145], ["N", 0.6707, 0.1664, 0.014], ["N", 0.8322, 0.5041, 0.0144], ["N", 0.9994, 0.8321, 0.0133], ["N", 0.9987, 0.3384, 0.0123], ["Ga", 0.1651, 0.6658, 0.0546], ["Ga", 0.3333, 0.9999, 0.0557], ["Ga", 0.1672, 0.1678, 0.0557], ["Ga", 0.3334, 0.5007, 0.0563], ["Ga", 0.5001, 0.8338, 0.0561], ["Ga", 0.4996, 0.3332, 0.0561], ["Ga", 0.6679, 0.6676, 0.0559], ["Ga", 0.8337, 0.9998, 0.0559], ["Ga", 0.6674, 0.1661, 0.0558], ["Ga", 0.8343, 0.5014, 0.0556], ["Ga", 0.9996, 0.8325, 0.0552], ["Ga", 0.9997, 0.3349, 0.0547], ["N", 0.0, 0.5, 0.0693], ["N", 0.1667, 0.8333, 0.0693], ["N", 0.0, 0.0, 0.0693], ["N", 0.1667, 0.3333, 0.0693], ["N", 0.3333, 0.6667, 0.0693], ["N", 0.3333, 0.1667, 0.0693], ["N", 0.5, 0.5, 0.0693], ["N", 0.6667, 0.8333, 0.0693], ["N", 0.5, 0.0, 0.0693], ["N", 0.6667, 0.3333, 0.0693], ["N", 0.8333, 0.6667, 0.0693], ["N", 0.8333, 0.1667, 0.0693], ["Ga", 0.0, 0.5, 0.1112], ["Ga", 0.1667, 0.8333, 0.1112], ["Ga", 0.0, 0.0, 0.1112], ["Ga", 0.1667, 0.3333, 0.1112], ["Ga", 0.3333, 0.6667, 0.1112], ["Ga", 0.3333, 0.1667, 0.1112], ["Ga", 0.5, 0.5, 0.1112], ["Ga", 0.6667, 0.8333, 0.1112], ["Ga", 0.5, 0.0, 0.1112], ["Ga", 0.6667, 0.3333, 0.1112], ["Ga", 0.8333, 0.6667, 0.1112], ["Ga", 0.8333, 0.1667, 0.1112], ["N", 0.1667, 0.6667, 0.1249], ["N", 0.3333, 1.0, 0.1249], ["N", 0.1667, 0.1667, 0.1249], ["N", 0.3333, 0.5, 0.1249], ["N", 0.5, 0.8333, 0.1249], ["N", 0.5, 0.3333, 0.1249], ["N", 0.6667, 0.6667, 0.1249], ["N", 0.8333, 1.0, 0.1249], ["N", 0.6667, 0.1667, 0.1249], ["N", 0.8333, 0.5, 0.1249], ["N", 0.0, 0.8333, 0.1249], ["N", 1.0, 0.3333, 0.1249], ["Ga", 0.1667, 0.6667, 0.1669], ["Ga", 0.3333, 1.0, 0.1669], ["Ga", 0.1667, 0.1667, 0.1669], ["Ga", 0.3333, 0.5, 0.1669], ["Ga", 0.5, 0.8333, 0.1669], ["Ga", 0.5, 0.3333, 0.1669], ["Ga", 0.6667, 0.6667, 0.1669], ["Ga", 0.8333, 1.0, 0.1669], ["Ga", 0.6667, 0.1667, 0.1669], ["Ga", 0.8333, 0.5, 0.1669], ["Ga", 0.0, 0.8333, 0.1669], ["Ga", 1.0, 0.3333, 0.1669], ["N", 0.0, 0.5, 0.1806], ["N", 0.1667, 0.8333, 0.1806], ["N", 0.0, 0.0, 0.1806], ["N", 0.1667, 0.3333, 0.1806], ["N", 0.3333, 0.6667, 0.1806], ["N", 0.3333, 0.1667, 0.1806], ["N", 0.5, 0.5, 0.1806], ["N", 0.6667, 0.8333, 0.1806], ["N", 0.5, 0.0, 0.1806], ["N", 0.6667, 0.3333, 0.1806], ["N", 0.8333, 0.6667, 0.1806], ["N", 0.8333, 0.1667, 0.1806], ["Ga", 0.0, 0.5, 0.2225], ["Ga", 0.1667, 0.8333, 0.2225], ["Ga", 0.0, 0.0, 0.2225], ["Ga", 0.1667, 0.3333, 0.2225], ["Ga", 0.3333, 0.6667, 0.2225], ["Ga", 0.3333, 0.1667, 0.2225], ["Ga", 0.5, 0.5, 0.2225], ["Ga", 0.6667, 0.8333, 0.2225], ["Ga", 0.5, 0.0, 0.2225], ["Ga", 0.6667, 0.3333, 0.2225], ["Ga", 0.8333, 0.6667, 0.2225], ["Ga", 0.8333, 0.1667, 0.2225], ["N", 0.1667, 0.6667, 0.2362], ["N", 0.3333, 1.0, 0.2362], ["N", 0.1667, 0.1667, 0.2362], ["N", 0.3333, 0.5, 0.2362], ["N", 0.5, 0.8333, 0.2362], ["N", 0.5, 0.3333, 0.2362], ["N", 0.6667, 0.6667, 0.2362], ["N", 0.8333, 1.0, 0.2362], ["N", 0.6667, 0.1667, 0.2362], ["N", 0.8333, 0.5, 0.2362], ["N", 0.0, 0.8333, 0.2362], ["N", 1.0, 0.3333, 0.2362], ["H", 0.3333, 1.0, 0.258], ["H", 0.1667, 0.1667, 0.258], ["H", 0.3333, 0.5, 0.258], ["H", 0.5, 0.8333, 0.258], ["H", 0.6667, 0.6667, 0.258], ["H", 0.6667, 0.1667, 0.258], ["H", 0.8333, 0.5, 0.258], ["H", 0.0, 0.8333, 0.258], ["H", 1.0, 0.3333, 0.258], ["Ta", 0.3965, 0.4157, 0.7733], ["O", 0.934, 0.3257, 0.6913], ["O", 0.833, 0.8937, 0.9208], ["O", 0.979, 0.7523, 0.7206], ["Ta", 0.317, 0.8149, 0.6621], ["O", 0.183, 0.5, 0.7317], ["O", 0.2473, 0.0363, 0.7359], ["O", 0.8681, 0.1328, 0.9626], ["O", 0.5208, 0.697, 0.9194], ["O", 0.3098, 0.5113, 0.7889], ["O", 0.7781, 0.2233, 0.7818], ["Ga", 0.6819, 0.5922, 0.6673], ["O", 0.8906, 0.6359, 0.8553], ["O", 0.2238, 0.4938, 0.9059], ["Ta", 0.5301, 0.8753, 0.9344], ["O", 0.3418, 0.5657, 0.8531], ["Ga", 0.0654, 0.3254, 0.716], ["O", 0.8159, 0.1626, 0.6402], ["Ta", 0.8144, 0.3028, 0.661], ["O", 0.663, 0.0182, 0.9117], ["O", 0.2477, 0.2862, 0.7523], ["O", 0.7058, 0.5175, 0.7026], ["O", 0.5843, 0.9958, 0.8186], ["Ga", 0.6363, 0.3389, 0.7184], ["O", 0.3402, 0.2918, 0.8723], ["Ga", 0.6941, 0.7153, 0.9356], ["O", 0.4809, 0.2844, 0.7425], ["O", 0.942, 0.2057, 0.7422], ["O", 0.3761, 0.0416, 0.7915], ["O", 0.5016, 0.5306, 0.964], ["Ta", 0.6443, 0.8692, 0.6779], ["O", 0.3686, 0.2331, 0.6853], ["Ga", 0.7997, 0.6504, 0.7328], ["O", 0.5953, 0.3971, 0.8595], ["O", 0.3427, 0.1579, 0.9617], ["Ta", 0.6096, 0.7659, 0.7643], ["O", 0.2021, 0.3887, 0.9623], ["O", 0.4612, 0.3554, 0.805], ["O", 0.3226, 0.7506, 0.7997], ["Ta", 0.1654, 0.8613, 0.7124], ["O", 0.6973, 0.9706, 0.764], ["O", 0.4035, 0.8234, 0.8546], ["O", 0.8416, 0.0435, 0.8612], ["Ta", 0.9431, 0.0694, 0.935], ["O", 0.6934, 0.7406, 0.689], ["O", 0.4316, 0.102, 0.8462], ["Ta", 0.06, 0.7938, 0.8643], ["O", 0.3733, 0.3946, 0.9169], ["O", 0.1008, 0.2632, 0.8583], ["O", 0.6417, 0.2938, 0.6402], ["Ta", 0.1882, 0.1643, 0.6621], ["O", 0.9716, 0.2183, 0.9075], ["Ga", 0.7967, 0.1397, 0.8857], ["O", 0.5127, 0.0093, 0.9606], ["O", 0.3668, 0.8028, 0.9119], ["Ta", 0.1956, 0.9922, 0.9334], ["O", 0.467, 0.9902, 0.6409], ["Ta", 0.2413, 0.6382, 0.7594], ["O", 0.1988, 0.1412, 0.826], ["Ga", 0.746, 0.065, 0.8001], ["O", 0.0474, 0.5284, 0.7772], ["O", 0.4379, 0.7298, 0.7484], ["O", 0.1962, 0.8634, 0.8364], ["O", 0.7987, 0.6492, 0.9591], ["Ta", 0.7788, 0.4778, 0.9355], ["O", 0.349, 0.9767, 0.6873], ["Ta", 0.1855, 0.3075, 0.8939], ["O", 0.5406, 0.5096, 0.6427], ["O", 0.2229, 0.7835, 0.7444], ["O", 0.0272, 0.0105, 0.6383], ["O", 0.7701, 0.7829, 0.7483], ["Ta", 0.8542, 0.4266, 0.7783], ["O", 0.7334, 0.026, 0.7025], ["Ga", 0.4166, 0.0933, 0.7549], ["O", 0.6706, 0.8689, 0.6391], ["O", 0.1777, 0.8621, 0.9606], ["O", 0.7819, 0.3344, 0.738], ["O", 0.0936, 0.8645, 0.9028], ["O", 0.1612, 0.8257, 0.6379], ["O", 0.536, 0.5586, 0.7531], ["O", 0.1289, 0.6576, 0.8735], ["Ga", 0.5226, 0.4021, 0.8968], ["O", 0.4573, 0.7954, 0.685], ["Ga", 0.0167, 0.8461, 0.653], ["O", 0.6762, 0.5654, 0.9135], ["Ga", 0.3974, 0.6514, 0.8186], ["O", 0.6396, 0.2289, 0.6887], ["O", 0.5777, 0.7264, 0.8034], ["Ta", 0.3817, 0.2323, 0.8372], ["O", 0.9322, 0.5003, 0.9588], ["Ta", 0.9967, 0.0773, 0.8396], ["O", 0.1474, 0.2299, 0.6985], ["O", 0.0438, 0.0163, 0.9618], ["Ga", 0.2895, 0.2118, 0.7212], ["Ga", 0.5022, 0.1725, 0.9429], ["O", 0.9366, 0.4593, 0.6398], ["O", 0.6537, 0.8388, 0.9617], ["Ta", 0.2996, 0.6766, 0.8796], ["Ta", 0.3932, 0.936, 0.8214], ["O", 0.6593, 0.3213, 0.9638], ["O", 0.1652, 0.7204, 0.6877], ["O", 0.8567, 0.4813, 0.8998], ["O", 0.8143, 0.4287, 0.8183], ["O", 0.601, 0.309, 0.9155], ["O", 0.1377, 0.1364, 0.9157], ["O", 0.1788, 0.2967, 0.6398], ["O", 0.9078, 0.0637, 0.8056], ["O", 0.3619, 0.6906, 0.9618], ["O", 0.9903, 0.9149, 0.8528], ["O", 0.3645, 0.0533, 0.9163], ["Ta", 0.7494, 0.135, 0.7371], ["Ta", 0.3571, 0.5291, 0.9426], ["O", 0.8476, 0.6913, 0.6436], ["O", 0.1041, 0.9636, 0.684], ["O", 0.5546, 0.0759, 0.7401], ["O", 0.3243, 0.1443, 0.6381], ["Ta", 0.7813, 0.4341, 0.8587], ["Ga", 0.4711, 0.1481, 0.6641], ["O", 0.3121, 0.6806, 0.6372], ["O", 0.7735, 0.2646, 0.866], ["O", 0.7918, 0.5423, 0.7641]]}, "structure_after_r2scan": {"lattice_angstrom": [[9.567, 5.524, 0.0], [-9.567, 5.524, 0.0], [0.0, 0.0, 46.697]], "sites_fractional": [["Ga", 0.9942, 0.4977, 0.6011], ["Ga", 0.1686, 0.8316, 0.5985], ["Ga", 0.0028, 0.0038, 0.5987], ["Ga", 0.1696, 0.3318, 0.6008], ["Ga", 0.332, 0.6649, 0.5989], ["Ga", 0.3337, 0.1643, 0.5985], ["Ga", 0.5069, 0.5021, 0.6045], ["Ga", 0.6671, 0.8371, 0.6003], ["Ga", 0.4996, 0.9997, 0.6011], ["Ga", 0.662, 0.3299, 0.6011], ["Ga", 0.8324, 0.6672, 0.602], ["Ga", 0.8324, 0.1659, 0.6005], ["N", 0.1611, 0.6608, 0.5863], ["N", 0.3343, 0.9982, 0.5857], ["N", 0.1688, 0.1673, 0.5855], ["N", 0.338, 0.4991, 0.5885], ["N", 0.5001, 0.8342, 0.5866], ["N", 0.4992, 0.3348, 0.5873], ["N", 0.6686, 0.6703, 0.5881], ["N", 0.8354, 0.0022, 0.5868], ["N", 0.6659, 0.1648, 0.5868], ["N", 0.8281, 0.5001, 0.5874], ["N", 0.999, 0.8323, 0.5873], ["N", 0.0021, 0.3335, 0.5879], ["Ga", 0.1653, 0.6653, 0.5449], ["Ga", 0.3341, 1.0, 0.5446], ["Ga", 0.1672, 0.1671, 0.5445], ["Ga", 0.3348, 0.4994, 0.546], ["Ga", 0.5003, 0.8342, 0.5452], ["Ga", 0.5005, 0.3346, 0.5456], ["Ga", 0.6667, 0.6667, 0.546], ["Ga", 0.8334, 0.0005, 0.5451], ["Ga", 0.6662, 0.1663, 0.5453], ["Ga", 0.8323, 0.5002, 0.5456], ["Ga", 0.9991, 0.8325, 0.5453], ["Ga", 0.0005, 0.3335, 0.5457], ["N", 0.0, 0.5, 0.5315], ["N", 0.1667, 0.8333, 0.5315], ["N", 0.0, 0.0, 0.5315], ["N", 0.1667, 0.3333, 0.5315], ["N", 0.3333, 0.6667, 0.5315], ["N", 0.3333, 0.1667, 0.5315], ["N", 0.5, 0.5, 0.5315], ["N", 0.6667, 0.8333, 0.5315], ["N", 0.5, 0.0, 0.5315], ["N", 0.6667, 0.3333, 0.5315], ["N", 0.8333, 0.6667, 0.5315], ["N", 0.8333, 0.1667, 0.5315], ["Ga", 0.0, 0.5, 0.4896], ["Ga", 0.1667, 0.8333, 0.4896], ["Ga", 0.0, 0.0, 0.4896], ["Ga", 0.1667, 0.3333, 0.4896], ["Ga", 0.3333, 0.6667, 0.4896], ["Ga", 0.3333, 0.1667, 0.4896], ["Ga", 0.5, 0.5, 0.4896], ["Ga", 0.6667, 0.8333, 0.4896], ["Ga", 0.5, 0.0, 0.4896], ["Ga", 0.6667, 0.3333, 0.4896], ["Ga", 0.8333, 0.6667, 0.4896], ["Ga", 0.8333, 0.1667, 0.4896], ["N", 0.1667, 0.6667, 0.4759], ["N", 0.3333, 1.0, 0.4759], ["N", 0.1667, 0.1667, 0.4759], ["N", 0.3333, 0.5, 0.4759], ["N", 0.5, 0.8333, 0.4759], ["N", 0.5, 0.3333, 0.4759], ["N", 0.6667, 0.6667, 0.4759], ["N", 0.8333, 1.0, 0.4759], ["N", 0.6667, 0.1667, 0.4759], ["N", 0.8333, 0.5, 0.4759], ["N", 0.0, 0.8333, 0.4759], ["N", 1.0, 0.3333, 0.4759], ["Ga", 0.1667, 0.6667, 0.434], ["Ga", 0.3333, 1.0, 0.434], ["Ga", 0.1667, 0.1667, 0.434], ["Ga", 0.3333, 0.5, 0.434], ["Ga", 0.5, 0.8333, 0.434], ["Ga", 0.5, 0.3333, 0.434], ["Ga", 0.6667, 0.6667, 0.434], ["Ga", 0.8333, 1.0, 0.434], ["Ga", 0.6667, 0.1667, 0.434], ["Ga", 0.8333, 0.5, 0.434], ["Ga", 0.0, 0.8333, 0.434], ["Ga", 1.0, 0.3333, 0.434], ["N", 0.0, 0.5, 0.4203], ["N", 0.1667, 0.8333, 0.4203], ["N", 0.0, 0.0, 0.4203], ["N", 0.1667, 0.3333, 0.4203], ["N", 0.3333, 0.6667, 0.4203], ["N", 0.3333, 0.1667, 0.4203], ["N", 0.5, 0.5, 0.4203], ["N", 0.6667, 0.8333, 0.4203], ["N", 0.5, 0.0, 0.4203], ["N", 0.6667, 0.3333, 0.4203], ["N", 0.8333, 0.6667, 0.4203], ["N", 0.8333, 0.1667, 0.4203], ["Ga", 0.0, 0.5, 0.3784], ["Ga", 0.1667, 0.8333, 0.3784], ["Ga", 0.0, 0.0, 0.3784], ["Ga", 0.1667, 0.3333, 0.3784], ["Ga", 0.3333, 0.6667, 0.3784], ["Ga", 0.3333, 0.1667, 0.3784], ["Ga", 0.5, 0.5, 0.3784], ["Ga", 0.6667, 0.8333, 0.3784], ["Ga", 0.5, 0.0, 0.3784], ["Ga", 0.6667, 0.3333, 0.3784], ["Ga", 0.8333, 0.6667, 0.3784], ["Ga", 0.8333, 0.1667, 0.3784], ["N", 0.1667, 0.6667, 0.3647], ["N", 0.3333, 1.0, 0.3647], ["N", 0.1667, 0.1667, 0.3647], ["N", 0.3333, 0.5, 0.3647], ["N", 0.5, 0.8333, 0.3647], ["N", 0.5, 0.3333, 0.3647], ["N", 0.6667, 0.6667, 0.3647], ["N", 0.8333, 1.0, 0.3647], ["N", 0.6667, 0.1667, 0.3647], ["N", 0.8333, 0.5, 0.3647], ["N", 0.0, 0.8333, 0.3647], ["N", 1.0, 0.3333, 0.3647], ["H", 0.3333, 1.0, 0.3428], ["H", 0.1667, 0.1667, 0.3428], ["H", 0.3333, 0.5, 0.3428], ["H", 0.5, 0.8333, 0.3428], ["H", 0.6667, 0.6667, 0.3428], ["H", 0.6667, 0.1667, 0.3428], ["H", 0.8333, 0.5, 0.3428], ["H", 0.0, 0.8333, 0.3428], ["H", 1.0, 0.3333, 0.3428], ["Ga", 0.9905, 0.4991, 0.9964], ["Ga", 0.1676, 0.834, 0.9993], ["Ga", 0.0044, 0.0, 0.0011], ["Ga", 0.1684, 0.3387, 0.0004], ["Ga", 0.3342, 0.6694, 0.001], ["Ga", 0.3333, 0.1672, 0.0002], ["Ga", 0.5012, 0.5016, 0.0026], ["Ga", 0.6656, 0.8332, 0.0011], ["Ga", 0.5007, 0.0007, 0.0009], ["Ga", 0.6675, 0.3327, 0.0026], ["Ga", 0.8304, 0.6649, 0.9988], ["Ga", 0.8368, 0.1631, 0.9997], ["N", 0.162, 0.6634, 0.0119], ["N", 0.3339, 0.9998, 0.0141], ["N", 0.1682, 0.1709, 0.0137], ["N", 0.3341, 0.5032, 0.0151], ["N", 0.5003, 0.8356, 0.0145], ["N", 0.4991, 0.3329, 0.0145], ["N", 0.6687, 0.669, 0.0144], ["N", 0.8358, 0.9971, 0.0143], ["N", 0.6706, 0.1648, 0.0138], ["N", 0.8316, 0.502, 0.0143], ["N", 0.999, 0.8303, 0.0131], ["N", 0.9986, 0.3365, 0.0122], ["Ga", 0.1651, 0.6656, 0.0546], ["Ga", 0.3333, 0.9997, 0.0556], ["Ga", 0.1672, 0.1677, 0.0556], ["Ga", 0.3332, 0.5004, 0.0562], ["Ga", 0.5001, 0.8337, 0.056], ["Ga", 0.4995, 0.333, 0.056], ["Ga", 0.6679, 0.6674, 0.0558], ["Ga", 0.8337, 0.9996, 0.0558], ["Ga", 0.6674, 0.1659, 0.0557], ["Ga", 0.834, 0.5012, 0.0556], ["Ga", 0.9994, 0.8323, 0.0552], ["Ga", 0.9997, 0.3346, 0.0547], ["N", 0.0, 0.5, 0.0693], ["N", 0.1667, 0.8333, 0.0693], ["N", 0.0, 0.0, 0.0693], ["N", 0.1667, 0.3333, 0.0693], ["N", 0.3333, 0.6667, 0.0693], ["N", 0.3333, 0.1667, 0.0693], ["N", 0.5, 0.5, 0.0693], ["N", 0.6667, 0.8333, 0.0693], ["N", 0.5, 0.0, 0.0693], ["N", 0.6667, 0.3333, 0.0693], ["N", 0.8333, 0.6667, 0.0693], ["N", 0.8333, 0.1667, 0.0693], ["Ga", 0.0, 0.5, 0.1112], ["Ga", 0.1667, 0.8333, 0.1112], ["Ga", 0.0, 0.0, 0.1112], ["Ga", 0.1667, 0.3333, 0.1112], ["Ga", 0.3333, 0.6667, 0.1112], ["Ga", 0.3333, 0.1667, 0.1112], ["Ga", 0.5, 0.5, 0.1112], ["Ga", 0.6667, 0.8333, 0.1112], ["Ga", 0.5, 0.0, 0.1112], ["Ga", 0.6667, 0.3333, 0.1112], ["Ga", 0.8333, 0.6667, 0.1112], ["Ga", 0.8333, 0.1667, 0.1112], ["N", 0.1667, 0.6667, 0.1249], ["N", 0.3333, 1.0, 0.1249], ["N", 0.1667, 0.1667, 0.1249], ["N", 0.3333, 0.5, 0.1249], ["N", 0.5, 0.8333, 0.1249], ["N", 0.5, 0.3333, 0.1249], ["N", 0.6667, 0.6667, 0.1249], ["N", 0.8333, 1.0, 0.1249], ["N", 0.6667, 0.1667, 0.1249], ["N", 0.8333, 0.5, 0.1249], ["N", 0.0, 0.8333, 0.1249], ["N", 1.0, 0.3333, 0.1249], ["Ga", 0.1667, 0.6667, 0.1669], ["Ga", 0.3333, 1.0, 0.1669], ["Ga", 0.1667, 0.1667, 0.1669], ["Ga", 0.3333, 0.5, 0.1669], ["Ga", 0.5, 0.8333, 0.1669], ["Ga", 0.5, 0.3333, 0.1669], ["Ga", 0.6667, 0.6667, 0.1669], ["Ga", 0.8333, 1.0, 0.1669], ["Ga", 0.6667, 0.1667, 0.1669], ["Ga", 0.8333, 0.5, 0.1669], ["Ga", 0.0, 0.8333, 0.1669], ["Ga", 1.0, 0.3333, 0.1669], ["N", 0.0, 0.5, 0.1806], ["N", 0.1667, 0.8333, 0.1806], ["N", 0.0, 0.0, 0.1806], ["N", 0.1667, 0.3333, 0.1806], ["N", 0.3333, 0.6667, 0.1806], ["N", 0.3333, 0.1667, 0.1806], ["N", 0.5, 0.5, 0.1806], ["N", 0.6667, 0.8333, 0.1806], ["N", 0.5, 0.0, 0.1806], ["N", 0.6667, 0.3333, 0.1806], ["N", 0.8333, 0.6667, 0.1806], ["N", 0.8333, 0.1667, 0.1806], ["Ga", 0.0, 0.5, 0.2225], ["Ga", 0.1667, 0.8333, 0.2225], ["Ga", 0.0, 0.0, 0.2225], ["Ga", 0.1667, 0.3333, 0.2225], ["Ga", 0.3333, 0.6667, 0.2225], ["Ga", 0.3333, 0.1667, 0.2225], ["Ga", 0.5, 0.5, 0.2225], ["Ga", 0.6667, 0.8333, 0.2225], ["Ga", 0.5, 0.0, 0.2225], ["Ga", 0.6667, 0.3333, 0.2225], ["Ga", 0.8333, 0.6667, 0.2225], ["Ga", 0.8333, 0.1667, 0.2225], ["N", 0.1667, 0.6667, 0.2362], ["N", 0.3333, 1.0, 0.2362], ["N", 0.1667, 0.1667, 0.2362], ["N", 0.3333, 0.5, 0.2362], ["N", 0.5, 0.8333, 0.2362], ["N", 0.5, 0.3333, 0.2362], ["N", 0.6667, 0.6667, 0.2362], ["N", 0.8333, 1.0, 0.2362], ["N", 0.6667, 0.1667, 0.2362], ["N", 0.8333, 0.5, 0.2362], ["N", 0.0, 0.8333, 0.2362], ["N", 1.0, 0.3333, 0.2362], ["H", 0.3333, 1.0, 0.258], ["H", 0.1667, 0.1667, 0.258], ["H", 0.3333, 0.5, 0.258], ["H", 0.5, 0.8333, 0.258], ["H", 0.6667, 0.6667, 0.258], ["H", 0.6667, 0.1667, 0.258], ["H", 0.8333, 0.5, 0.258], ["H", 0.0, 0.8333, 0.258], ["H", 1.0, 0.3333, 0.258], ["Ta", 0.4073, 0.4134, 0.7723], ["O", 0.9491, 0.3412, 0.6897], ["O", 0.8334, 0.8872, 0.9203], ["O", 0.9853, 0.7529, 0.7198], ["Ta", 0.3247, 0.8183, 0.6622], ["O", 0.1948, 0.5068, 0.7308], ["O", 0.2539, 0.039, 0.7359], ["O", 0.8651, 0.1284, 0.9622], ["O", 0.5202, 0.691, 0.919], ["O", 0.3203, 0.5099, 0.7879], ["O", 0.7862, 0.2214, 0.7821], ["Ga", 0.6856, 0.5932, 0.6678], ["O", 0.8918, 0.6308, 0.8546], ["O", 0.2256, 0.4871, 0.9053], ["Ta", 0.5298, 0.8702, 0.9345], ["O", 0.3494, 0.5652, 0.8527], ["Ga", 0.074, 0.3342, 0.7151], ["O", 0.8208, 0.1697, 0.6403], ["Ta", 0.8203, 0.3106, 0.6611], ["O", 0.664, 0.0107, 0.9114], ["O", 0.2535, 0.2905, 0.7516], ["O", 0.7124, 0.5195, 0.7031], ["O", 0.588, 0.9921, 0.8184], ["Ga", 0.644, 0.3409, 0.7194], ["O", 0.3426, 0.288, 0.8718], ["Ga", 0.6939, 0.7099, 0.935], ["O", 0.4866, 0.2875, 0.7432], ["O", 0.949, 0.2125, 0.7405], ["O", 0.3817, 0.0398, 0.7915], ["O", 0.4993, 0.5226, 0.9637], ["Ta", 0.6537, 0.875, 0.6778], ["O", 0.3733, 0.2359, 0.6853], ["Ga", 0.8078, 0.6522, 0.7334], ["O", 0.5986, 0.3915, 0.8592], ["O", 0.341, 0.1521, 0.9613], ["Ta", 0.6182, 0.7645, 0.7647], ["O", 0.2, 0.3819, 0.9617], ["O", 0.4654, 0.351, 0.8046], ["O", 0.3294, 0.7474, 0.7999], ["Ta", 0.1726, 0.8627, 0.7128], ["O", 0.7039, 0.9705, 0.7645], ["O", 0.4057, 0.823, 0.8551], ["O", 0.8424, 0.0384, 0.8599], ["Ta", 0.9405, 0.063, 0.9349], ["O", 0.6991, 0.7437, 0.6888], ["O", 0.4349, 0.0971, 0.8466], ["Ta", 0.062, 0.7873, 0.8637], ["O", 0.3733, 0.3867, 0.9169], ["O", 0.1036, 0.2572, 0.8579], ["O", 0.6447, 0.2967, 0.6398], ["Ta", 0.1915, 0.1653, 0.6621], ["O", 0.9722, 0.211, 0.907], ["Ga", 0.7977, 0.132, 0.8853], ["O", 0.5131, 0.0051, 0.9603], ["O", 0.3674, 0.7973, 0.912], ["Ta", 0.1938, 0.9848, 0.9331], ["O", 0.4708, 0.9935, 0.6407], ["Ta", 0.251, 0.6401, 0.7595], ["O", 0.2032, 0.136, 0.8257], ["Ga", 0.7533, 0.0641, 0.8014], ["O", 0.0567, 0.5265, 0.777], ["O", 0.4482, 0.7324, 0.7486], ["O", 0.1975, 0.8562, 0.8356], ["O", 0.798, 0.644, 0.9589], ["Ta", 0.7781, 0.4721, 0.9355], ["O", 0.3548, 0.9802, 0.6873], ["Ta", 0.1865, 0.2996, 0.8938], ["O", 0.5455, 0.5133, 0.6427], ["O", 0.2316, 0.7859, 0.7447], ["O", 0.0304, 0.0106, 0.6383], ["O", 0.7814, 0.7879, 0.7482], ["Ta", 0.8638, 0.427, 0.7787], ["O", 0.7407, 0.0313, 0.7028], ["Ga", 0.4224, 0.095, 0.7552], ["O", 0.6776, 0.8751, 0.6389], ["O", 0.1747, 0.8545, 0.9604], ["O", 0.7885, 0.3346, 0.7387], ["O", 0.0949, 0.8589, 0.9022], ["O", 0.1652, 0.8275, 0.6381], ["O", 0.5473, 0.5607, 0.7527], ["O", 0.1326, 0.6514, 0.8727], ["Ga", 0.5228, 0.3953, 0.8965], ["O", 0.4662, 0.7997, 0.6845], ["Ga", 0.0204, 0.8469, 0.6536], ["O", 0.6743, 0.5579, 0.9135], ["Ga", 0.4047, 0.6468, 0.818], ["O", 0.6458, 0.236, 0.6885], ["O", 0.587, 0.7253, 0.8036], ["Ta", 0.3861, 0.2276, 0.8369], ["O", 0.9301, 0.493, 0.9588], ["Ta", 0.0008, 0.072, 0.8391], ["O", 0.1519, 0.2327, 0.698], ["O", 0.0428, 0.0123, 0.9616], ["Ga", 0.2922, 0.2125, 0.721], ["Ga", 0.5007, 0.1673, 0.9425], ["O", 0.9372, 0.4651, 0.6389], ["O", 0.653, 0.8317, 0.9615], ["Ta", 0.3039, 0.6728, 0.8795], ["Ta", 0.3969, 0.9325, 0.8218], ["O", 0.656, 0.3176, 0.9636], ["O", 0.1744, 0.7233, 0.6882], ["O", 0.8579, 0.4779, 0.8998], ["O", 0.8202, 0.4251, 0.8184], ["O", 0.6019, 0.3017, 0.9148], ["O", 0.1363, 0.1279, 0.9153], ["O", 0.1805, 0.2957, 0.6393], ["O", 0.9161, 0.0619, 0.8046], ["O", 0.3619, 0.6844, 0.9616], ["O", 0.993, 0.909, 0.8519], ["O", 0.3633, 0.0469, 0.916], ["Ta", 0.7547, 0.1328, 0.7385], ["Ta", 0.3561, 0.5227, 0.9423], ["O", 0.8505, 0.6935, 0.6436], ["O", 0.1095, 0.9654, 0.6841], ["O", 0.5602, 0.0802, 0.7393], ["O", 0.3282, 0.1473, 0.6381], ["Ta", 0.7846, 0.4289, 0.8589], ["Ga", 0.4762, 0.1527, 0.6643], ["O", 0.3187, 0.6855, 0.6368], ["O", 0.777, 0.2587, 0.8656], ["O", 0.8036, 0.5445, 0.7643]]}, "definitions": "The barrier for holes is the channel's valence edge less the insulator's, and that for electrons is the insulator's conduction edge less the channel's. By our own rule, the glass's valence edge passes over one filled level for every 20 anions, which in oxides usually puts it 0.2 to 0.7 eV under the highest, and with nitrogen can put it further. Its conduction edge passes over up to as many empty levels that are spread over fewer than ten atoms.", "run_times": ["r²SCAN and HSE06 on the channel's crystal (4 atoms): 11 s on 16 vCPUs (Intel Xeon).", "melt, quench and vibrations of the glass with PET-MAD, 6 runs (105 atoms): 2,636 to 2,889 s each on 4 vCPUs (AMD EPYC).", "r²SCAN relaxation of the glass in the DFT code, 6 runs (105 atoms): 192 to 932 s each on 16 vCPUs (AMD EPYC, Intel Xeon).", "levels of the glass in the DFT code, once with HSE06 and twice with dielectric-dependent PBE0, 6 runs (105 atoms): 303 to 545 s each on 16 vCPUs (AMD EPYC, Intel Xeon).", "melt and quench of the insulator on the channel with PET-MAD, 10 runs (289 atoms): 1,461 to 2,188 s each on 16 vCPUs (AMD EPYC).", "r²SCAN relaxation of the stack in the DFT code, 10 runs (379 atoms): 429 to 656 s each on 16 vCPUs (AMD EPYC, Intel Xeon)."]}